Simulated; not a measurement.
{"formula": "SiC", "crystal": "3C-SiC", "space_group": "F-43m", "property": "how much a point defect lowers the lattice thermal conductivity", "of": {"defect": "Ga on C's site", "site": "4c (0.25, 0.25, 0.25)", "charge": 0, "unpaired_electrons": 1, "masses_amu": {"Ga": 69.7, "C": 12.0}, "1e20_per_cm3_as_percent_of_the_atoms": 0.1}, "method": {"programs": "VASP 6.6.1, with our own scripts for the relaxations and force constants", "steps": ["The defect's spin and starting structure were taken from a separate search of ours in VASP, among several structures. By that search's energies in r²SCAN, set against HSE06's band edges, this is its stable charge for Fermi levels from 1.31 to 1.8 eV above the valence-band top, in a gap of 2.23 eV.", "The aim was to relax it in r²SCAN in supercells of 64 and 216 sites, and in HSE06 and PBEsol in 64, and to take its force constants from moving the nearby atoms by ±0.02 Å, for its scattering of phonons. The runs have a cutoff of 420 eV and one k-point, away from Γ, but for r²SCAN's relaxation in the small supercell, which has 4 symmetric ones."], "sites_in_the_supercells": {"small": 64, "large": 216}}, "no_result": "Its force constants in r²SCAN, in the small supercell, leave one distortion unstable, but relaxing along that gained under 1 meV. So either its well is too flat for these force constants to resolve, or the single k-point has softened it, and no harmonic scattering rates can be given.", "structure": {"host": {"cell_in_Å": {"r²SCAN": {"a": 4.354}, "HSE06": {"a": 4.344}, "PBEsol": {"a": 4.358}}, "sites_in_r²SCAN": [["Si", "4a", 0.0, 0.0, 0.0], ["C", "4c", 0.25, 0.25, 0.25]], "starting_structure": "a measured one from the Crystallography Open Database"}}, "run_times": ["r²SCAN relaxation in VASP, 2 runs (64 atoms): 868 to 1,088 s each on 32 vCPUs (Intel Xeon).", "r²SCAN relaxation in VASP, 2 runs (64 atoms): 269 to 299 s each on 16 vCPUs (AMD EPYC, Intel Xeon).", "r²SCAN force constants in VASP, 2 runs (64 atoms): 2,625 to 3,081 s each on 16 vCPUs (AMD EPYC).", "the change in the force constants, and the supercell's stability: 2 s on 4 vCPUs (AMD EPYC)."]}